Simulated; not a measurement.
{"material": "amorphous SiO₂/largely crystalline HfO₂ with an oxide layer of 75% P and 25% Pa", "family": "dipole layers between amorphous silica and largely crystalline hafnia", "design": {"dopant": "P", "codopant": "Pa", "share": 25}, "added_cations_1e14_per_cm2": {"P": 5.44, "Pa": 1.81}, "method": "Learned potentials made this structure. NEP89 quenched the two films, and PET-MAD relaxed them, and then, with every mass set to 25 u, melted the middle of the stack at 5000 K, held it at 3200 K for 4.5 ps, cooled it to 1400 K in 9 ps and then to 100 K, and relaxed it. r²SCAN at 500 eV (PAW, Γ point, dipole correction) then relaxed it for up to 12 steps, towards 0.12 eV/Å. Atoms tagged 0 stayed where the potentials put them, and those tagged 2 moved as one body. The undoped stacks' and crystalline oxides' values were calculated beforehand in the DFT code, with the same PAW files. A threshold shift is the vacuum step of a blank, which is the same stack with a layer of HfO₂, less this stack's. In trials with P alone, no chain of bonds joined the silica to the hafnia in 3 of 16 cells. The shift of such a cell is that of two separate faces with the oxide between them, and not of a bonded gate stack.", "check_against_measurements": "This method missed its check: for six elements, differences between mean shifts were 0.32 V off, where 0.25 was allowed and predicting no change gives 0.44. That supports a large change's direction, and not its size. The other quantities are unchecked. No measured shift was compared for P. No measured shift was compared for Pa.", "limits": "There is no silicon channel, gate metal or fixed charge, and the layer was put at the interface by hand. The potentials have no explicit long-range electrostatics. PET-MAD's energies favour large dipoles more than r²SCAN's do, so it probably exaggerates differences between layers. The slab's free faces can set its gap. The melt's height is fixed by an assumed volume for each oxide, which the added thickness mostly repeats.", "note": "This is one small glass. Its step scatters from glass to glass by 0.6 to 1.2 V, depending on the layer, so only the mean of many is a prediction. A state's shares are as the DFT code divides it among the atoms, and another division would give other shares.", "zero_of_the_shifts": "The blank only adds HfO₂ to HfO₂, which should shift nothing, yet its vacuum step lies 0.26 ± 0.05 V from that of the stack with no layer, for an unknown cause. So the zero of these shifts is unsure by about that much, and those from the blank were mostly more negative than the measured ones.", "threshold_shift_of_all_cells_V": {"mean": -0.594, "standard_error": 0.094, "cells": 126, "mean_from_the_stack_with_no_layer": -0.326}, "r2SCAN": {"vacuum_step_hafnia_less_silica_eV": -0.617, "slab_gap_eV": 3.103, "highest_filled_state_shares": {"O": 0.95, "Si": 0.0, "Hf": 0.05, "Pa": 0.0, "P": 0.0}, "lowest_empty_state_shares": {"O": 0.1, "Si": 0.0, "Hf": 0.01, "Pa": 0.89, "P": 0.0}, "threshold_shift_V": -1.159, "largest_force_left_eV_per_angstrom": 0.095, "dopants": {"P": {"effective_coordination_number": 3.96, "oxygen_bond_angstrom": 1.536, "share_of_its_oxygens_on_Si": 0.21, "share_of_its_oxygens_on_Hf": 0.79}, "Pa": {"effective_coordination_number": 5.13, "oxygen_bond_angstrom": 2.185, "share_of_its_oxygens_on_Si": 0.0, "share_of_its_oxygens_on_Hf": 1.0}}, "Si_O_Si_bridges": 44, "oxygens_on_one_Si": 8, "O_O_bonds": 0}, "structure_from_the_learned_potentials": {"cell_angstrom": [10.5, 10.5, 31.0], "elements": "O O Si O Si Si Si O O O O Si O O O O O O O Si O Si O Si O Si Si O O Si O Si O O O O O Si O O Si O Si Si O O Si O O O O Si Si O O O Si O Si O O O O O O O O Si O Si Si O O O O O Hf O O Hf Hf Hf O O Hf O O O O O Hf O O Hf Hf Hf Hf O O O O O Hf O Hf O O O Hf O O O O O O O Hf Hf Hf Hf Hf O Hf Hf O O O O O O Hf O O Hf O O O Hf O O Hf O O O O O O O Pa O O O O O O P P O O O O P O P P O O P O Pa O O", "tags": "1010111001001001011010101001001001000011101110100000010011100111011000101121211111112112222112121211112112212112222211111121211111112111122111111111111111111111111111111111", "positions_angstrom": [[3.474, 1.278, 10.218], [4.858, 1.587, 7.867], [4.802, 6.601, 9.763], [4.294, 5.002, 6.945], [0.686, 0.122, 13.175], [3.267, 1.598, 11.799], [3.108, 5.8, 14.518], [9.667, 4.363, 6.35], [8.791, 8.791, 8.493], [0.41, 9.058, 13.533], [9.619, 6.216, 8.013], [8.195, 3.984, 6.97], [3.978, 5.386, 10.45], [8.882, 0.385, 5.398], [7.023, 5.058, 6.614], [10.219, 4.187, 10.606], [2.601, 3.229, 6.134], [4.661, 1.24, 12.528], [8.268, 2.688, 11.012], [2.325, 1.642, 6.234], [1.754, 6.607, 14.712], [7.65, 1.052, 6.244], [5.664, 9.381, 12.777], [9.894, 7.629, 8.749], [10.292, 6.992, 17.142], [5.708, 5.776, 7.202], [1.197, 8.036, 6.474], [9.726, 6.086, 12.44], [0.794, 8.129, 8.071], [0.125, 5.529, 6.919], [5.343, 7.452, 11.04], [8.999, 10.402, 8.499], [2.305, 1.253, 7.838], [3.749, 5.647, 13.035], [0.942, 1.291, 5.492], [7.701, 0.554, 7.796], [5.988, 5.991, 8.79], [3.509, 1.893, 8.744], [7.311, 0.642, 12.065], [7.725, 7.755, 11.947], [3.173, 4.846, 11.739], [0.524, 9.231, 5.621], [6.163, 7.93, 12.348], [5.994, 0.453, 12.985], [2.018, 0.688, 12.349], [8.339, 3.732, 8.567], [0.199, 4.853, 12.015], [3.242, 3.494, 8.754], [4.696, 9.592, 7.31], [5.389, 7.23, 6.54], [7.774, 2.646, 6.191], [4.857, 0.524, 6.609], [4.173, 8.086, 7.218], [4.095, 4.061, 17.141], [3.883, 7.493, 8.712], [3.593, 0.827, 5.625], [8.66, 3.995, 10.14], [6.56, 8.49, 20.97], [8.746, 6.688, 11.309], [1.544, 5.079, 7.579], [6.196, 0.616, 5.711], [9.905, 0.883, 12.469], [3.113, 3.23, 11.92], [9.82, 7.394, 10.328], [0.556, 6.672, 5.853], [9.116, 0.404, 10.032], [1.657, 5.378, 11.67], [10.387, 0.167, 5.978], [2.803, 8.039, 6.357], [2.924, 4.26, 7.349], [8.688, 1.157, 11.408], [10.269, 0.291, 7.589], [5.07, 2.724, 22.264], [8.453, 0.802, 22.665], [6.106, 4.471, 23.778], [6.718, 0.608, 17.07], [1.831, 6.217, 24.755], [5.073, 6.22, 22.414], [3.129, 1.322, 20.866], [10.499, 7.626, 15.091], [10.367, 2.501, 17.691], [7.338, 2.227, 15.697], [8.48, 3.486, 14.565], [8.509, 8.039, 22.645], [9.516, 0.968, 24.533], [10.288, 2.665, 21.303], [0.921, 8.023, 21.343], [6.104, 0.97, 23.785], [8.302, 2.718, 24.879], [3.16, 7.969, 24.716], [6.994, 6.223, 23.16], [7.256, 0.594, 19.843], [0.231, 4.567, 17.965], [1.831, 9.714, 24.758], [4.128, 8.061, 22.906], [6.994, 2.72, 23.16], [1.739, 3.103, 21.008], [8.3, 6.213, 24.875], [7.664, 5.911, 21.141], [5.828, 4.227, 19.372], [1.388, 6.516, 18.966], [1.492, 2.38, 19.113], [9.518, 4.469, 24.52], [3.173, 4.57, 20.96], [9.108, 1.228, 20.645], [3.156, 0.966, 24.706], [0.079, 2.711, 23.816], [8.941, 2.978, 19.169], [6.994, 9.72, 23.163], [8.581, 4.416, 22.797], [2.608, 6.299, 22.88], [8.299, 9.714, 24.886], [0.078, 6.216, 23.819], [0.078, 9.714, 23.828], [6.103, 7.97, 23.787], [0.791, 4.464, 25.593], [4.149, 4.488, 22.885], [4.016, 0.946, 22.853], [5.161, 8.264, 19.503], [2.12, 6.369, 20.858], [4.823, 0.095, 16.584], [7.472, 8.399, 18.594], [9.516, 7.969, 24.528], [9.13, 4.393, 20.778], [3.158, 4.47, 24.705], [3.684, 7.769, 20.779], [4.48, 1.528, 18.26], [2.715, 9.724, 22.953], [4.256, 9.61, 18.292], [5.58, 3.717, 15.202], [2.771, 0.762, 19.021], [5.077, 9.824, 22.306], [0.791, 0.969, 25.602], [8.262, 7.68, 20.427], [9.732, 0.644, 18.7], [3.945, 1.906, 15.734], [7.01, 3.387, 17.308], [1.83, 2.716, 24.753], [0.79, 7.963, 25.6], [9.054, 1.428, 16.408], [5.772, 5.074, 17.492], [5.161, 6.637, 18.515], [0.608, 4.934, 21.071], [2.551, 2.769, 22.877], [7.593, 2.814, 21.188], [3.059, 4.186, 14.961], [9.722, 5.637, 14.971], [0.163, 3.389, 15.775], [6.335, 2.328, 19.307], [1.504, 0.999, 17.113], [0.993, 0.759, 14.696], [7.97, 5.406, 10.636], [4.252, 6.555, 15.447], [5.521, 8.728, 15.739], [6.009, 7.11, 13.779], [0.595, 9.22, 20.454], [1.552, 10.498, 15.933], [6.302, 0.871, 14.521], [0.139, 3.899, 13.345], [9.84, 8.76, 19.639], [8.748, 8.665, 15.691], [4.178, 3.399, 15.734], [2.972, 10.0, 15.733], [5.645, 7.285, 15.291], [9.872, 4.141, 14.731], [1.722, 9.564, 19.478], [0.642, 9.309, 16.291], [0.091, 6.04, 18.29], [6.598, 6.448, 16.122], [8.697, 9.748, 17.4], [0.166, 10.469, 21.21], [9.374, 6.077, 19.32]]}, "structure_after_r2SCAN": {"cell_angstrom": [10.5, 10.5, 31.0], "elements": "O O Si O Si Si Si O O O O Si O O O O O O O Si O Si O Si O Si Si O O Si O Si O O O O O Si O O Si O Si Si O O Si O O O O Si Si O O O Si O Si O O O O O O O O Si O Si Si O O O O O Hf O O Hf Hf Hf O O Hf O O O O O Hf O O Hf Hf Hf Hf O O O O O Hf O Hf O O O Hf O O O O O O O Hf Hf Hf Hf Hf O Hf Hf O O O O O O Hf O O Hf O O O Hf O O Hf O O O O O O O Pa O O O O O O P P O O O O P O P P O O P O Pa O O", "tags": "1010111001001001011010101001001001000011101110100000010011100111011000101121211111112112222112121211112112212112222211111121211111112111122111111111111111111111111111111111", "positions_angstrom": [[3.577, 1.266, 10.196], [4.858, 1.587, 7.867], [4.816, 6.607, 9.745], [4.294, 5.002, 6.945], [0.781, 0.102, 13.08], [3.315, 1.613, 11.757], [3.298, 5.78, 14.473], [9.667, 4.363, 6.35], [8.791, 8.791, 8.493], [0.534, 9.033, 13.39], [9.619, 6.216, 8.013], [8.195, 3.984, 6.97], [4.062, 5.351, 10.404], [8.882, 0.385, 5.398], [7.023, 5.058, 6.614], [10.308, 4.299, 10.472], [2.601, 3.229, 6.134], [4.694, 1.276, 12.524], [8.426, 2.737, 11.016], [2.325, 1.642, 6.234], [1.958, 6.605, 14.621], [7.65, 1.052, 6.244], [5.718, 9.408, 12.662], [9.894, 7.629, 8.749], [10.612, 6.954, 16.97], [5.708, 5.776, 7.202], [1.197, 8.036, 6.474], [9.81, 6.112, 12.395], [0.794, 8.129, 8.071], [0.125, 5.529, 6.919], [5.382, 7.477, 10.978], [8.999, 10.402, 8.499], [2.305, 1.253, 7.838], [3.883, 5.606, 12.973], [0.942, 1.291, 5.492], [7.701, 0.554, 7.796], [5.988, 5.991, 8.79], [3.509, 1.893, 8.744], [7.344, 0.725, 11.989], [7.797, 7.83, 11.834], [3.246, 4.848, 11.692], [0.524, 9.231, 5.621], [6.236, 7.964, 12.247], [6.04, 0.472, 12.901], [2.056, 0.682, 12.195], [8.339, 3.732, 8.567], [0.314, 4.93, 11.888], [3.242, 3.494, 8.754], [4.696, 9.592, 7.31], [5.389, 7.23, 6.54], [7.774, 2.646, 6.191], [4.857, 0.524, 6.609], [4.173, 8.086, 7.218], [4.374, 4.024, 17.082], [3.883, 7.493, 8.712], [3.593, 0.827, 5.625], [8.733, 4.038, 10.113], [6.974, 8.465, 20.807], [8.809, 6.715, 11.284], [1.544, 5.079, 7.579], [6.196, 0.616, 5.711], [9.955, 0.875, 12.463], [3.128, 3.236, 11.857], [9.904, 7.41, 10.319], [0.556, 6.672, 5.853], [9.158, 0.415, 10.016], [1.768, 5.472, 11.567], [10.387, 0.167, 5.978], [2.803, 8.039, 6.357], [2.924, 4.26, 7.349], [8.764, 1.186, 11.388], [10.269, 0.291, 7.589], [5.464, 2.667, 22.02], [8.848, 0.721, 22.412], [6.493, 4.414, 23.533], [7.022, 0.569, 16.875], [2.218, 6.16, 24.51], [5.473, 6.166, 22.166], [3.479, 1.26, 20.66], [10.701, 7.622, 14.99], [10.768, 2.474, 17.483], [7.635, 2.16, 15.505], [8.711, 3.439, 14.376], [8.924, 7.986, 22.403], [9.904, 0.911, 24.287], [10.689, 2.625, 21.042], [1.275, 7.946, 21.058], [6.492, 0.913, 23.54], [8.69, 2.661, 24.634], [3.548, 7.912, 24.471], [7.381, 6.166, 22.914], [7.821, 0.501, 19.415], [0.6, 4.533, 17.732], [2.219, 9.657, 24.513], [4.52, 8.01, 22.67], [7.382, 2.662, 22.915], [2.146, 3.078, 20.782], [8.688, 6.156, 24.63], [8.061, 5.863, 20.922], [6.31, 4.203, 19.157], [1.8, 6.465, 18.709], [1.918, 2.393, 18.878], [9.905, 4.412, 24.275], [3.581, 4.53, 20.71], [9.553, 1.157, 20.43], [3.544, 0.909, 24.461], [0.467, 2.654, 23.571], [9.282, 2.964, 18.912], [7.382, 9.663, 22.918], [8.965, 4.331, 22.546], [2.996, 6.253, 22.628], [8.687, 9.657, 24.64], [0.466, 6.159, 23.574], [0.466, 9.657, 23.583], [6.491, 7.913, 23.542], [1.179, 4.407, 25.347], [4.544, 4.437, 22.648], [4.396, 0.895, 22.617], [5.586, 8.254, 19.271], [2.55, 6.323, 20.6], [5.12, 0.082, 16.367], [7.783, 8.335, 18.436], [9.904, 7.912, 24.283], [9.534, 4.344, 20.539], [3.546, 4.413, 24.459], [4.097, 7.736, 20.545], [4.887, 1.486, 18.116], [3.094, 9.666, 22.713], [4.62, 9.568, 18.082], [5.794, 3.726, 15.094], [3.14, 0.738, 18.82], [5.454, 9.783, 22.064], [1.178, 0.912, 25.356], [8.666, 7.638, 20.254], [10.265, 0.666, 18.496], [4.173, 1.906, 15.634], [7.333, 3.324, 17.079], [2.217, 2.658, 24.508], [1.177, 7.906, 25.355], [9.326, 1.376, 16.262], [6.073, 5.042, 17.311], [5.488, 6.616, 18.304], [1.009, 4.897, 20.834], [2.948, 2.739, 22.642], [7.98, 2.693, 20.932], [3.256, 4.182, 14.944], [9.926, 5.586, 14.87], [0.416, 3.32, 15.551], [6.803, 2.287, 19.018], [1.899, 0.953, 16.906], [1.22, 0.714, 14.566], [8.024, 5.433, 10.624], [4.479, 6.52, 15.377], [5.781, 8.686, 15.584], [6.132, 7.089, 13.628], [0.989, 9.177, 20.206], [1.88, 10.438, 15.745], [6.405, 0.826, 14.438], [0.333, 3.914, 13.164], [10.176, 8.801, 19.409], [9.026, 8.724, 15.642], [4.409, 3.392, 15.66], [3.293, 9.968, 15.446], [5.864, 7.243, 15.157], [10.096, 4.113, 14.565], [2.115, 9.505, 19.234], [0.996, 9.253, 16.142], [0.478, 5.999, 18.087], [6.87, 6.398, 15.904], [8.945, 9.819, 17.353], [0.604, 10.415, 21.008], [9.787, 6.044, 19.137]]}, "run_times": ["melt and quench of 2 cells with the learned potential PET-MAD, 64 runs (172 atoms): 2,131 to 17,304 s each on 4 vCPUs (AMD EPYC, Intel Xeon).", "r²SCAN relaxation, 128 runs (172 atoms): 285 to 2,963 s each on 16 vCPUs (AMD EPYC, Intel Xeon).", "HSE06 single point, 4 runs (172 atoms): 396 to 627 s each on 16 vCPUs (AMD EPYC)."]}